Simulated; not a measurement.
{"material": "amorphous Hf₆₁Ta₃₉ oxide", "nominal_atomic_percent": {"Hf": 19.09, "O": 68.7, "Ta": 12.21}, "how_its_cells_were_made": "The learned potential PET-MAD-S 1.6 cooled 6 melts of about 99 atoms (starting temperature 4400 to 4500 K) at 98 to 99 K/ps, with its pressure corrected to DFT's, to 45% of their starting temperature, and then to 300 K in a few ps. VASP, in r²SCAN+rVV10 without spin, then relaxed each glass's atoms and volume at 0 K. Springs kept the hot anions from pairing. So fast a quench leaves more disorder than a real glass has, and the composition may really crystallise or unmix.", "cells": 6, "density": {"method": "The volume that VASP's r²SCAN+rVV10 gave after the learned potential's quench.", "known_error": "It was 4% from the measured density (root mean square) in 45 oxide glasses and dense films.", "g_per_cm3": 8.85}, "thermal_conductivity": {"method": "Calculated by the harmonic theory of Allen and Feldman, in r²SCAN+rVV10 without spin, by our plane-wave PAW DFT code. That relaxed each cell's atoms again at its volume, to 0.003 eV/Å, and found its force constants by perturbation theory, at 500 eV and Γ. They were interpolated to 4×4×4 wavevectors, with the long-ranged forces of the Born charges. A mode's diffusivity sums its couplings to the others by the heat flux, and we gave that sum's delta function a Gaussian's standard deviation of 1.1 to 1.2 meV, which is four spacings of the lower half of the modes. The modes have Bose–Einstein statistics, and the structure is frozen at every temperature. Anharmonicity, the long free paths of sound waves, any electrons' heat and a film's interfaces are left out.", "known_error": "It usually reads low, and it failed its check on films. For about 55 bulk oxide glasses at room temperature, it gave a median 0.8 of the measured value, and 0.65 to 1.1 for eight in ten. About a quarter of those were measured as diffusivities, which we multiplied by our own heat capacities. For 19 oxide and nitride films the median was 0.8 too, but that range was 0.5 to 1.6, and it predicted the changes between one laboratory's films no better than assuming none. In–Zn and In–Ga–Zn oxides read 0.45 to 0.75, and no oxide of Hf or Zr could be checked. Other temperatures are nearly unchecked, and the cold values can be much lower still, as Si₃N₄'s was at 100 K.", "numerical_tests": "In tests on three to fourteen oxide cells each, other k-points, a higher cutoff or HSE06 moved the value at 300 K by under 2%. Twice the atoms moved Al₂O₃'s by 2%, and SiO₂'s by −1 ± 8%. VASP's force constants, with our own sum, agreed within 3% in two cells.", "cautions": ["Some of these results are doubtful; see the notes after them."], "at_300_k_w_per_m_k": 0.787, "its_standard_error_over_the_cells": 0.02, "by_cell_at_300_k_w_per_m_k": {"1": 0.794, "2": 0.755, "3": 0.791, "4": 0.862, "5": 0.751, "6": 0.766}, "thermal_diffusivity_at_300_k_mm2_per_s": 0.32, "by_temperature_w_per_m_k": {"100 K": 0.39, "150 K": 0.532, "200 K": 0.643, "250 K": 0.725, "300 K": 0.787, "400 K": 0.866, "500 K": 0.911, "600 K": 0.939}, "notes_on_the_results": {"cautions": ["In cell 3, some interpolated modes away from Γ are imaginary, and are left out."]}}, "minimum_thermal_conductivity": {"method": "Cahill and Pohl's formula, for comparison, with the speeds of sound from Voigt's averages of VASP's r²SCAN+rVV10 elastic constants. For those a learned potential proposed how the ions follow a strain.", "known_error": "For about 75 oxides and nitrides, the value at 300 K was a median 1.0 times the measured one, and 0.7 to 1.6 for eight in ten. Such cells' Young's moduli average about a fifth under the measured ones, so the speeds are probably a tenth low.", "longitudinal_and_transverse_speeds_km_per_s": [4.51, 2.36], "at_300_k_w_per_m_k": 0.86, "at_high_temperature_w_per_m_k": 0.95}, "thermodynamics": {"method": "Our harmonic sums over the same r²SCAN+rVV10 modes of our DFT code, at constant volume.", "known_error": "They weren't checked against measurements. They leave out anharmonicity, expansion, the glass transition and the configurational entropy.", "heat_capacity_j_per_g_k": {"100 K": 0.119, "150 K": 0.175, "200 K": 0.219, "250 K": 0.252, "300 K": 0.277, "400 K": 0.31, "500 K": 0.329, "600 K": 0.34}, "vibrational_entropy_at_300_k_j_per_k_and_mole_of_atoms": 20.2, "zero_point_energy_mev_per_atom": 69.8}, "vibrations": {"method": "Our sums over the same harmonic r²SCAN+rVV10 modes and Allen–Feldman diffusivities of our DFT code, with the cells pooled. A participation ratio is 1 where all atoms share a mode's energy equally.", "known_error": "They weren't checked against measurements. In four cells of various glasses, VASP's wavenumbers agreed within about 5 cm⁻¹ (root mean square). So small a cell describes the lowest band poorly, and overstates a localised mode's participation ratio.", "columns": ["per cent of the modes", "their mean diffusivity in mm²/s", "per cent of the conductivity at 300 K", "their mean participation ratio at Γ", "per cent of the infrared intensity at Γ, by the Born charges of every cell"], "by_wavenumber_per_cm": {"0 to 50": [2.1, 0.727, 6.4, 0.19, 0.1], "50 to 100": [8.3, 0.448, 15.4, 0.25, 0.7], "100 to 150": [9.7, 0.371, 14.6, 0.28, 1.5], "150 to 200": [9.3, 0.308, 11.3, 0.33, 2.6], "200 to 250": [8.3, 0.248, 7.9, 0.36, 5.2], "250 to 300": [6.9, 0.261, 6.5, 0.34, 9.1], "300 to 350": [6.8, 0.288, 6.7, 0.32, 11.4], "350 to 400": [6.3, 0.288, 5.8, 0.32, 11.6], "400 to 450": [6.4, 0.275, 5.3, 0.31, 8.0], "450 to 500": [6.2, 0.259, 4.4, 0.28, 10.5], "500 to 550": [5.5, 0.266, 3.7, 0.26, 8.1], "550 to 600": [4.7, 0.268, 2.9, 0.24, 7.2], "600 to 650": [4.7, 0.295, 2.9, 0.25, 7.1], "650 to 700": [3.6, 0.318, 2.1, 0.26, 5.7], "700 to 750": [2.9, 0.36, 1.7, 0.25, 3.9], "750 to 800": [2.7, 0.318, 1.3, 0.23, 2.2], "800 to 850": [2.3, 0.218, 0.6, 0.18, 1.8], "850 to 900": [1.7, 0.146, 0.3, 0.09, 2.0], "900 to 950": [1.2, 0.086, 0.1, 0.06, 1.0], "950 to 1000": [0.4, 0.072, 0.0, 0.04, 0.4]}}, "dielectric_response": {"method": "Perturbation theory in r²SCAN+rVV10 by our DFT code, on a shifted 2×2×2 mesh, with the ions' part from the harmonic modes at Γ. One soft mode can dominate that part in a cell, so these are medians over every cell.", "known_error": "These weren't themselves checked against measurements. In 356 oxide cells both constants were a median 2% above those of a method in VASP, whose static constant erred by about 25% against measured oxides. That one was 1.6 to 1.8 times too high for five of nine films with much La or Zr, and only 0.4 to 0.6 of the four highest measured constants, those of Nb₂O₅, SrTa₂O₆, LaLuO₃ and a bismuth borate.", "electronic_dielectric_constant": 4.37, "static_dielectric_constant": 18.8, "mean_born_charges_e": {"Hf": 5.15, "O": -2.46, "Ta": 5.75}}, "run_times": ["r²SCAN+rVV10 relaxation, perturbation theory with a field and Allen–Feldman sums in our DFT code, 6 runs (99 atoms): 627 to 1,016 s each on 16 vCPUs (AMD EPYC)."]}